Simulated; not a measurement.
{"formula": "YAl3(BO3)4", "space_group": "R32", "property": "point defect", "of": {"defect": "Be on B's site", "site": ["B", "9e", 0.557, 0, 0.5]}, "method": {"name": "HSE06 supercell at one k-point, with the atoms held where r²SCAN left them after a search in PBEsol, and corrected for its size", "program": "VASP 6.6.1, with our DFT code for the band gap and the permittivities, and pydefect 0.10.1 for the correction", "known_error": "Only two deep acceptors' levels were checked, which were 0.06 and 0.13 eV deeper than measured; it binds localised holes less deeply than our study in r²SCAN, by up to 2 eV in the widest gaps."}, "notes": ["Only the nearest neighbours are listed, so longer bonds may be left out.", "The remaining notes are on the crystal's structure and ground state.", "The gap in r²SCAN is typically 20 to 30% too narrow, by our tests."], "caution": "Some of these results are doubtful; see the notes after them.", "values": {"host_band_gap_eV": 7.37, "stable_charges": [0, -1], "further_charges_may_be_stable": true, "transition_levels": [{"charges": "0/-1", "above_valence_band_eV": 0.92, "below_conduction_band_eV": 6.44}]}, "structure": {"cell": {"a": 9.286, "c": 7.225}, "sites": [["Y", "3a", 0, 0, 0], ["Al", "9d", 0.4442, 0, 0], ["B", "3b", 0, 0, 0.5], ["B", "9e", 0.557, 0, 0.5], ["O", "9e", 0.1488, 0, 0.5], ["O", "9e", 0.4087, 0, 0.5], ["O", "18f", 0.0331, 0.816, 0.1881]], "relaxed_in": "r²SCAN", "starting_structure": "a calculated one from the Materials Project"}, "ground_state": {"method": "r²SCAN", "program": "our DFT code", "energy_above_hull_meV_per_atom": 0, "magnetic_order": "none"}, "notes_on_the_results": {"notes": ["Charges from +1 to −1 were calculated, in a supercell of 120 atoms whose images lie 11.0 Å apart. There, at one mean-value k-point, away from Γ, VASP relaxed ten defect structures with PBEsol, and then, with r²SCAN, the best at each charge that the defect held. A relaxation stops, often at its first step in the second functional, once it is predicted to gain under 4 meV more in the first or 8 meV in the second, and that gain is counted. One that runs out of steps may have up to 50 meV left. The size correction (after Kumagai and Oba) uses a static permittivity of 9.8 to 10.9 by axis. Of two sites it is on the one that is lowest at a charge of −1, by 0.16 eV in PBEsol. Its other charges were started only there, and on another site its levels may differ.", "VASP then ran HSE06 on three of the defect's structures and on the perfect cell, with the atoms held. Those are the states that were stable in r²SCAN or might become so, and the hybrid hasn't tested any other charge. The valence-band top is the perfect cell's highest level, moved by r²SCAN's step from its k-point to the true top, and the gap of 7.4 eV is HSE06's by our DFT code.", "As the Fermi level rises through the gap, the defect's charge goes from 0 to −1. (0/−1) lies 0.92 eV above the valence-band top and 6.44 eV below the conduction-band bottom. No positive state was found to be stable in the gap (but no starting structure put a second hole into the first one's distortion).", "Counting from the valence-band top, the study from r²SCAN's energies, in the same gap, has (0/−1) at 1.72 eV. That study's energy at a charge of 0 isn't plain r²SCAN's, whose self-interaction tends to spread a carrier. The trapped hole's energy is taken from its orbital, as calculated in the same structure without that carrier.", "At a charge of −1, it has 3 O at 1.51 Å, where B had 3 O at 1.37 Å. At a charge of 0, with one unpaired electron and 71% of the atoms' spin on one O, it has 3 O at 1.48 to 1.57 Å, where B had 3 O at 1.37 Å.", "With self-interaction taken out, the study in r²SCAN traps a hole 1.72 eV from the valence-band top, at a charge of 0. Methods can differ by half an eV or more on such a carrier, even on one structure.", "At a charge of +1, r²SCAN's own state would be stable. It is left out, since this method can't put a further hole's energy on the same footing as the trapped first one's, so the defect may well turn positive.", "HSE06 often makes so wide a gap too narrow, by a few tenths of an eV or, in the widest, by over 2 eV, so levels may lie further from one edge or both than is given, and one just inside the true gap may be missed."]}, "run_times": {"this_property": ["Our DFT code, r²SCAN single point (20 atoms, 4×4×4 k-mesh): 9 s on 4 vCPUs (AMD EPYC).", "Our DFT code, HSE06 single point with band energies (20 atoms, 28 k-points, bands at 4 k-points): 42 s on 16 vCPUs (AMD EPYC).", "Our DFT code, r²SCAN single point with band energies (20 atoms, 100 k-points, bands at 4 k-points): 10 s on 4 vCPUs (AMD EPYC).", "Our DFT code, r²SCAN DFPT Γ-point phonons, permittivity and Born charges with their ground state (20 atoms, 4×4×4 k-mesh, further k-points of its own for the field's response): 20 s on 16 vCPUs (AMD EPYC).", "pydefect, finite-size charge corrections, 17 runs: 2 to 4 s each on 4 vCPUs, summing to 42 s.", "Its runs, timed or not, include those on the perfect crystal, and the semilocal search for the defect's structures."]}}